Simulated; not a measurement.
{"formula": "Tl2PaNp2Se6", "space_group": "C2/m", "property": "refractive index and optical absorption", "method": {"name": "r²SCAN+rVV10 by independent particles, moved to HSE06's gap, without excitons, local fields, phonons or spin–orbit coupling", "program": "dft", "known_error": "We have no test on magnets, and in our tests on 54 other crystals with direct gaps over 1.2 eV, it missed the refractive index measured below the gap by 3% on average."}, "notes": ["Spin–orbit coupling, which is left out, splits a partly filled f shell, and may change the gap and this spectrum markedly.", "The onsets share the error of HSE06's gap. We have no test on such magnets, and in our tests on four magnetic dioxides of actinides HSE06 missed the measured gap by 0.3 eV on average.", "The remaining notes are on the crystal's structure and ground state.", "Few compounds of Pa have been made, so a missing competing phase is likelier than usual.", "A partly filled 5f shell has several states in r²SCAN, and a calculation can end in one that is up to 0.1 eV per atom above the lowest, with another gap and another ranking of the magnetic orders.", "The ground state's moments on protactinium and neptunium are the spins alone, without the orbital moments that spin–orbit coupling brings. The real moments on protactinium and neptunium, and their order, may be quite different, or they may vanish.", "r²SCAN puts the filled 5f levels of protactinium and neptunium too high and the empty ones too low, so the real gap may be much wider than r²SCAN's.", "With spin–orbit coupling a gap in r²SCAN+rVV10 is usually too narrow, so it needn't be nearer the real one than the gap without.", "r²SCAN+rVV10 can choose the wrong magnetic order, or give one to a crystal that really has none."], "caution": "Some of these results are doubtful; see the notes after them.", "values": {"refractive_index_at_long_wavelengths": 2.58, "electronic_permittivity": 6.64, "refractive_index_at_589_nm": 3.11, "refractive_index_at_589_nm_by_polarisation": {"perpendicular to the ab plane": 2.57, "along a": 3.32, "along b": 3.36}, "birefringence_at_long_wavelengths": 0.252, "birefringence_at_589_nm": 0.788, "abbe_number": null, "onset_of_direct_absorption_at_1_per_μm_eV": 2.07, "onset_above_band_gap_eV": 0.13, "onset_of_direct_absorption_at_10_per_μm_eV": 2.75, "direct_absorption_at_589_nm_per_μm": 3.0, "efficiency_of_an_ideal_solar_cell_0.5_μm_thick_by_direct_absorption_percent": 18.3}, "structure": {"cell": {"a": 7.335, "b": 12.687, "c": 8.019, "beta": 107.97}, "sites": [["Tl", "4g", 0, 0.1684, 0], ["Pa", "2c", 0, 0, 0.5], ["Np", "4h", 0, 0.3336, 0.5], ["Se", "4i", 0.2548, 0, 0.2909], ["Se", "8j", 0.2329, 0.1634, 0.7073]], "relaxed_in": "r²SCAN+rVV10", "starting_structure": "a calculated one from the Alexandria database"}, "ground_state": {"method": "r²SCAN+rVV10", "program": "dft", "energy_above_hull_meV_per_atom": 35, "magnetic_order": "antiferromagnetic"}, "notes_on_the_results": {"notes": ["Every transition is moved up by 1.35 eV, which makes the least direct gap 2.05 eV, as in HSE06. The band gap in HSE06 is 1.94 eV, and without phonons nothing is absorbed between the two.", "The transition across r²SCAN+rVV10's least direct gap is forbidden or nearly so: its Kane energy 2|p|²/m is under 0.01 eV. The first transition at that point whose mean Kane energy is 1 eV or more lies 0.73 eV higher.", "Some polarisation reaches 1 per μm at 2.06 eV, and at 2.76 eV all of them do, a spread of 0.70 eV. The first polarisation lies along a and the last perpendicular to the ab plane, 89° apart. In between, the strongest absorption falls back to 1.9 per μm, at 2.66 eV.", "Up to 9 eV, the mean ε₂, smoothed by 0.1 eV, has peaks of 1.1 at 2.2 eV, 7.3 at 2.9 eV and 11 at 6.0 eV.", "Light of 589 nm lies above the direct gap, so the index there is the real part of a complex one, which we haven't tested and which can change fast with the wavelength. The mean index rises by 0.2754 from 656 to 486 nm, for an Abbe number of 7.7, which doesn't count, since the crystal absorbs at or near those wavelengths.", "Sunlight (AM1.5G) offers 16.0 mA/cm² above the band gap of 1.94 eV, of which a film 500 nm thick on a mirror, with no reflection at its front, absorbs 12.2 by direct transitions. With only the radiative loss of a perfect absorber with that gap, a film's efficiency would be 18.3%. That is as uncertain as the absorption near the edge.", "The shift exceeds the gap that it corrects, so the strength of the absorption near the edge is uncertain. Where that absorption is strong, the index is uncertain too, even at long wavelengths. In a magnet one shift for all transitions is crude, and those within an ion's own shell, which colour many such crystals, are missing. With Tl, Pa and Np, spin–orbit coupling could lower the edge by anything from almost nothing to about 1.2 eV, and no value from this spectrum is corrected for that. If p, d or f levels of Tl, Pa and Np form a band edge, spin–orbit coupling mixes them, which can brighten a weak or forbidden transition, though not one that parity forbids, and can shrink the spread between polarisations. r²SCAN+rVV10 misplaces the f levels of Pa and Np, so the transitions from or to them are unreliable.", "The remaining notes are on the crystal's structure and ground state.", "The ground state's band edges weren't searched for again with spin–orbit coupling, so its gap with that may be too wide."]}, "run_times": {"this_property": ["HSE06 single point with band energies, 2 runs (22 atoms, 12 k-points, bands at 6 k-points, spin-polarised): 26 to 47 min each on 32 vCPUs (Intel Xeon).", "PBEsol+U single point, 2 runs (22 atoms, 4 k-points, spin-polarised): 51 s to 11 min each on 4 vCPUs (Intel Xeon).", "PBEsol+U search for the lowest filling of the orbitals (22 atoms, 4 k-points, spin-polarised, light settings): 11 min on 4 vCPUs (Intel Xeon).", "r²SCAN+rVV10 single point with independent-particle optics, with its SCF unconverged (22 atoms, 54 k-points, 195 empty bands, spin-polarised): 5.8 min on 16 vCPUs (Intel Xeon).", "r²SCAN+rVV10 single point with independent-particle optics (22 atoms, 54 k-points, 195 empty bands, k·p interpolation between the k-points, spin-polarised): 44 min on 32 vCPUs (Intel Xeon).", "r²SCAN+rVV10 single point with independent-particle optics (22 atoms, 54 k-points, 1 k-point for the optics, 108 empty bands, spin-polarised): 23 min on 16 vCPUs (Intel Xeon).", "Together these used 72 vCPU-hours."]}}